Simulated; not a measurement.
{"formula": "AgBiCr4O14", "space_group": "I4", "property": "Pockels effect", "method": {"name": "r²SCAN perturbation theory for χ⁽²⁾, the Raman tensors, the Born charges and the vibrations at Γ, in a clamped cell at 0 K and at low optical frequency", "program": "The DFT code, with our own scripts for combining those by Veithen, Gonze and Ghosez's formula", "known_error": "In our tests on ten bulk crystals with gaps over 1.5 eV in r²SCAN, a main entry was typically 16% from the measured one and 0.6 to 1.3 times it, but three or four times off against films of AlN and GaN, and other entries were rougher."}, "notes": ["r is in Voigt's notation, with x, y and z along a, b and c. Symmetry gives the entries that aren't listed, and all change sign in the inverted crystal.", "Each largest value is over all polarisations of the light and directions of the field. The field's sense, which isn't given, is the one that makes r positive, and its parts' signs follow that.", "A field E changes the refractive index n by −n³rE/2.", "Where a cation has a lone pair, as Pb, Bi and Sn can, r²SCAN can greatly overstate the polar distortion, as it did in PbTiO₃ and Sn₂P₂S₆.", "The tests that give the known error had no compound of Bi.", "The values leave out spin–orbit coupling.", "The remaining notes are on the crystal's structure and ground state.", "With spin–orbit coupling a gap in r²SCAN is usually too narrow, so it needn't be nearer the real one than the gap without."], "values": {"largest_r_pm_per_V": 3.85, "largest_n3r_pm_per_V": 39.1, "largest_n3r_over_the_permittivity_along_the_field_pm_per_V": 1.61, "of_the_largest_r": {"light_polarised": "at θ = 47° from z, at any φ", "field": "at θ = 77° from z and at the light's φ minus 149°", "electrons_part_pm_per_V": 0.06, "ions_part_pm_per_V": 3.79, "clamped_permittivity_along_the_field": 26.6, "vibrations_that_give_most": [{"frequency_cm-1": 98, "part_pm_per_V": 1.68, "kinetic_energy": "56% on O, 27% on Ag and 13% on Cr"}, {"frequency_cm-1": 68, "part_pm_per_V": 1.0, "kinetic_energy": "44% on O, 24% on Ag, 18% on Cr and 14% on Bi"}, {"frequency_cm-1": 82, "part_pm_per_V": 0.68, "kinetic_energy": "43% on O, 33% on Bi and 23% on Cr"}]}, "of_the_largest_n3r_over_the_permittivity": {"light_polarised": "at θ = 50° from z, at any φ", "field": "at θ = 44° from z and at the light's φ minus 149°", "refractive_index": 2.174, "r_pm_per_V": 3.21, "electrons_part_pm_per_V": -0.57, "ions_part_pm_per_V": 3.78, "clamped_permittivity_along_the_field": 20.5, "vibrations_that_give_most": [{"frequency_cm-1": 98, "part_pm_per_V": 1.19, "kinetic_energy": "56% on O, 27% on Ag and 13% on Cr"}, {"frequency_cm-1": 68, "part_pm_per_V": 0.7, "kinetic_energy": "44% on O, 24% on Ag, 18% on Cr and 14% on Bi"}]}, "r_pm_per_V": {"r51": 3.23, "r41": -1.91, "r33": -0.92, "r13": -0.85}, "electrons_parts_pm_per_V": {"r51": 0.41, "r41": 0.0, "r33": 2.25, "r13": 0.34}, "ions_parts_pm_per_V": {"r51": 2.82, "r41": -1.91, "r33": -3.17, "r13": -1.19}, "refractive_indices_for_light_polarised": {"across c": 2.266, "along c": 2.062}}, "structure": {"cell": {"a": 8.537, "c": 8.056}, "sites": [["Ag", "2a", 0, 0, -0.0075], ["Bi", "2a", 0, 0, 0.4107], ["Cr", "8c", 0.1205, 0.3379, 0.7104], ["O", "4b", 0, 0.5, 0.1861], ["O", "8c", 0.0724, 0.246, 0.8743], ["O", "8c", 0.0991, 0.2256, 0.5491], ["O", "8c", 0.1031, 0.8015, 0.2227]], "relaxed_in": "r²SCAN", "starting_structure": "a measured one from the Crystallography Open Database"}, "ground_state": {"method": "r²SCAN", "program": "dft", "energy_above_hull_meV_per_atom": 0, "magnetic_order": "none"}, "notes_on_the_results": {"notes": ["The electrons' response keeps r²SCAN's own gap, which is about 2.0 eV on its k-mesh, though a mesh can miss the band edges. The cell is clamped, as above its acoustic resonances, so the part that a piezoelectric strain adds is left out.", "An assumed error of 0.06 eV/Å² in the force constants could change the largest r by about 0.59 pm/V.", "The product n³r is largest for about the same light and field as r.", "An assumed error of 0.06 eV/Å² in the force constants could change the r in the largest n³r over the permittivity by about 0.58 pm/V.", "The remaining notes are on the crystal's structure and ground state.", "Without spin–orbit coupling, a wide gap in r²SCAN of an oxide of Bi is typically within about 10% of the measured edge of absorption."]}, "run_times": {"this_property": ["r²SCAN DFPT Raman tensors and χ⁽²⁾ with their ground state (20 atoms, 4×4×4 k-mesh, further k-points of its own for the field's response): 63 s on 16 vCPUs (AMD EPYC).", "r²SCAN DFPT Γ-point phonons, permittivity and Born charges with their ground state (20 atoms, 4×4×4 k-mesh, further k-points of its own for the field's response): 75 s on 16 vCPUs (AMD EPYC).", "Together these used 37 vCPU-minutes."]}}